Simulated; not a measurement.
{"formula": "LaMnCoSi2", "space_group": "I-4m2", "property": "surface energy and work function", "of": {"face": "(0 0 1)", "termination": "half a plane of La, with Si at 1.30 Å beneath it as cut"}, "method": {"name": "r²SCAN on a slab", "program": "dft", "known_error": "In our r²SCAN tests on four faces of Fe and Ni, work functions were 0.25 to 1.0 eV too low, and Fe's mean surface energy matched measurement; other magnets' are untested."}, "notes": ["The slab was started in the crystal's magnetic order, and no other was tried at the face.", "The surface stress is rough: in our test on one face of a metal, it went from 0.8 to 1.9 N/m with the mesh and the thickness.", "The moments are sizes, for each element's outermost atoms, however deep those lie. Each is within a sphere whose radius is about 0.4 of its atom's shortest bond, so a change in that bond at the face changes the value by that alone.", "The cut leaves half of one plane on each side, and a face that ends in a whole plane can have very different values.", "The cut breaks 23.9 La–Si (3.17 Å), 12.0 La–Co (3.29 Å), 12.0 La–Mn (3.29 Å) and 6.0 Si–Si (2.60 Å) bonds per nm², for the two new faces together.", "The slab is bare and stoichiometric. A learned potential (PET-OMat) chose its cut and starting positions, from which r²SCAN relaxed it. A reconstruction may have been missed, and no other thickness was tried.", "The remaining notes are on the crystal's structure and ground state.", "r²SCAN puts the magnetic metals Cr, Fe and Co too low in energy beside many of their compounds, so one that has been made can seem unstable, most of all where that element is among its competing phases.", "r²SCAN can give a metal moments that are too large, or that the real one lacks, and can choose the wrong order."], "structure": {"cell": {"a": 4.091, "c": 10.289}, "sites": [["La", "2a", 0, 0, 0], ["Mn", "2c", 0, 0.5, 0.25], ["Co", "2d", 0, 0.5, 0.75], ["Si", "4e", 0, 0, 0.3738]], "relaxed_in": "r²SCAN", "starting_structure": "a calculated one from the Open Quantum Materials Database", "slab": {"atoms": 40, "thickness_A": 20.6, "surface_cell": {"a": 5.79, "b": 5.79, "gamma": 90.0}}}, "values": {"surface_energy_J_per_m2": 1.56, "work_function_eV": 1.93, "tensile_surface_stress_averaged_over_directions_N_per_m": 0.8, "outer_atoms_move_out_from_slab_middle_A": {"La": -0.29}, "moment_within_spheres_of_topmost_atoms_μB": {"Mn": 3.15, "Co": 1.39}, "their_moment_within_spheres_in_the_crystal_μB": {"Mn": 3.26, "Co": 1.24}}, "ground_state": {"method": "r²SCAN", "program": "dft", "energy_above_hull_meV_per_atom": 27, "magnetic_order": "antiferromagnetic"}, "notes_on_the_results": {"notes": ["Another cut of this face gives 1.53 J/m², as the mean of its two sides."]}, "run_times": {"this_property": ["The learned potential PET-OMat, first guess at the structure, which DFT may not use (10 atoms): 11 s on 4 vCPUs (AMD EPYC).", "The learned potential PET-OMat, screening and relaxations of candidate slabs, 3 runs (at most 96 atoms): from 39 s (1 face) to 2.7 min (13 faces) on 16 vCPUs, summing to 4.5 min.", "r²SCAN relaxation in a fixed cell, 5 runs (spin-polarised, cell with vacuum): from 85 s (20 atoms, 81 k-points, 5 steps) to 2.7 min (40 atoms, 49 k-points, 4 steps) on 16 vCPUs (Intel Xeon), summing to 9.6 min.", "r²SCAN relaxation in a fixed cell (80 atoms, 15 k-points, spin-polarised, cell with vacuum, 6 steps): 13 min on 32 vCPUs (Intel Xeon).", "r²SCAN single point, 11 runs (spin-polarised): from 27 s (10 atoms, 1,400 k-points) to 25 min (80 atoms, 28 k-points, cell with vacuum) on 16 vCPUs, summing to 44 min.", "Together these used 23 vCPU-hours.", "These runs were for 6 cuts of its faces together."]}}